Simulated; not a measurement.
{"formula": "CsCm2Ti2NbO10", "space_group": "Cm", "property": "band gap", "method": {"name": "HSE06, without phonons or spin–orbit coupling, but for the values that name the coupling", "program": "dft", "known_error": "We have no test on such magnets, and in our tests on four magnetic dioxides of actinides HSE06 missed the measured gap by 0.3 eV on average."}, "notes": ["Whether the gap is direct is judged in the zone of the magnetic cell, which is twice as large as the crystal's primitive cell and folds its bands.", "That is with the moments along c, and is only an estimate, since a magnet's band edges may be other states in the two methods.", "The remaining notes are on the crystal's structure and ground state.", "Nearly all the compounds of Cm from which the hull is built are copies of like elements' compounds, so a missing competing phase is likelier than usual.", "r²SCAN can choose the wrong magnetic order, or give one to a crystal that really has none."], "caution": "The crystal's structure or ground state is in some doubt; see the notes after the results.", "structure": {"cell": {"a": 5.456, "b": 5.423, "c": 15.435, "beta": 90.33}, "sites": [["Cs", "2a", 0, 0, 0], ["Cm", "2a", 0.0171, 0, 0.3362], ["Cm", "2a", 0.0297, 0, 0.6183], ["Ti", "2a", 0.5008, 0, 0.4889], ["Ti", "2a", 0.5042, 0, 0.2077], ["Nb", "2a", 0.4967, 0, 0.7696], ["O", "2a", 0.4723, 0, 0.6188], ["O", "2a", 0.4845, 0, 0.3691], ["O", "2a", 0.5014, 0, 0.0989], ["O", "2a", 0.4964, 0, 0.8837], ["O", "4b", 0.2272, 0.2427, 0.4995], ["O", "4b", 0.2367, 0.2467, 0.7377], ["O", "4b", 0.2541, 0.2515, 0.2439]], "relaxed_in": "r²SCAN", "starting_structure": "a guess, made by putting other elements into another crystal's structure, with its cell estimated from like compounds, by learned potentials and a fit to DFT's volumes"}, "values": {"band_gap_eV": 3.13, "gap_type": "direct", "least_direct_gap_eV": 3.13, "band_gap_with_spin_orbit_eV": 2.86}, "ground_state": {"method": "r²SCAN", "program": "dft", "energy_above_hull_meV_per_atom": 47, "band_gap_eV": 2.02, "band_gap_with_spin_orbit_eV": 1.75, "magnetic_order": "antiferromagnetic"}, "notes_on_the_results": {"notes": ["The gap with spin–orbit coupling is HSE06's, less the 0.27 eV that the coupling takes from the gap in r²SCAN on this structure.", "The remaining notes are on the crystal's structure and ground state.", "The ground state's band edges weren't searched for again with spin–orbit coupling, so its gap with that may be too wide."]}, "run_times": {"this_property": ["HSE06 single point with band energies (32 atoms, 20 k-points, bands at 5 k-points, spin-polarised): 20 min on 16 vCPUs (Intel Xeon)."]}}